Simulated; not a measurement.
{"formula": "CsPbI2Br", "space_group": "Pnma", "property": "relaxed structure and ground state", "method": {"name": "MS2", "program": "VASP 6.6.1", "in_general": "The crystal is relaxed with density functional theory in VASP, a plane-wave PAW code, using MS2, a meta-GGA functional, with spin. DFT starts from a learned potential's guess (PET-MAD or PET-OMat) where that lies near the starting structure, and from the starting structure too where the guess goes far. A few collinear magnetic orders are tried wherever a moment survives, and the relaxation keeps the starting symmetry unless such an order lowers it. All this is at 0 K, for perfectly ordered crystals, without zero-point energy, spin–orbit coupling, a Hubbard U or long-range dispersion forces. VASP gives the energies, forces and stresses, and our own optimiser moves the atoms and the cell, with the stress corrected for the finite cutoff. In our tests, runs on one structure settled in states up to 0.17 eV per atom apart, and volumes were up to 8% too small.", "caveats": ["Spin–orbit coupling, which is left out, may narrow this gap. In our tests on 186 insulators with lead, pooled over methods from PBE and r²SCAN to hybrids and G₀W₀, it took 0.3 eV off the gap in the median, and up to 1.4.", "The real perovskite has I and Br mixed. This is an ordered model of it."]}, "values": {"volume_Å3_per_atom": 45.34, "density_g_per_cm3": 4.94, "formation_energy_eV_per_atom": -1.142, "band_gap_eV": 1.85, "least_direct_gap_eV": 1.85, "magnetic_order": "none"}, "structure": {"cell": {"a": 8.965, "b": 11.667, "c": 8.67}, "sites": [["Cs", "4c", 0.0709, 0.25, 0.5079], ["Pb", "4a", 0, 0, 0], ["I", "8d", 0.2093, 0.544, 0.7066], ["Br", "4c", 0.4794, 0.25, 0.5795]], "relaxed_in": "MS2", "starting_structure": "a guess, made by putting Br on a third of the I sites of the black orthorhombic CsPbI3 from the Crystallography Open Database", "before_relaxation": {"space_group": "Pnma", "cell": {"a": 8.708, "b": 12.264, "c": 8.427}, "sites": [["Cs", "4c", 0.0616, 0.25, 0.4799], ["Pb", "4a", 0, 0, 0], ["I", "8d", 0.1987, 0.5327, 0.6955], ["Br", "4c", 0.497, 0.25, 0.5646]]}}, "notes_on_the_results": {"notes": ["Relaxed CsPbI₂Br: space group Pnma, 20 atoms in the primitive cell, 45.34 Å³ per atom, 4.94 g/cm³", "Neighbours: Cs has 2 Br at 3.67 and 3.71 Å and 6 I (2 at 3.94, 2 at 4.03 and 2 at 4.06 Å). Pb has 2 Br at 3.00 Å and 4 I at 3.20 Å [PbBr₂I₄ octahedron]. I has 2 Pb at 3.20 Å (154° apart) and 3 Cs (1 at 3.94, 1 at 4.03 and 1 at 4.06 Å). Br has 2 Pb at 3.00 Å (153° apart) and 2 Cs at 3.67 and 3.71 Å.", "DFT ends in this structure both from the starting structure and from a learned potential's guess.", "Formation energy: −1.142 eV per atom, from bcc Cs (space group Im-3m), fcc Pb (space group Fm-3m), solid I₂ (space group Cmce) and solid Br₂ (space group Cmce).", "Magnetism: no moments survive from a start with parallel spins.", "Band gap (MS2): 1.85 eV, direct, at Γ. Spin–orbit coupling, which is left out, may narrow this gap. In our tests on 186 insulators with lead, pooled over methods from PBE and r²SCAN to hybrids and G₀W₀, it took 0.3 eV off the gap in the median, and up to 1.4."]}, "run_times": {"this_calculation": ["The learned potential PET-MAD, first guess at the structure, which DFT may not use (20 atoms): 11 s on 4 vCPUs (AMD EPYC).", "VASP, MS2 single point, 2 runs (20 atoms, 8 k-points, spin-polarised, light settings): 13 to 15 min each on 4 vCPUs (AMD EPYC).", "The learned potential PET-OMat, finite-difference Hessian to precondition DFT's relaxation, 3 runs (20 atoms): 9 to 11 s each on 4 vCPUs (AMD EPYC), summing to 29 s.", "VASP, MS2 relaxation, 3 runs (20 atoms): from 12 min (24 k-points, 3 steps) to 13 min (4 k-points, 7 steps) on 16 vCPUs (AMD EPYC), summing to 38 min.", "VASP, MS2 single point with band energies (20 atoms, 18 k-points, bands at 51 k-points): 25 min on 16 vCPUs (AMD EPYC).", "Together these used 19 vCPU-hours."]}}